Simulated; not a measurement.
{"formula": "SrIrAl", "space_group": "P4/nmm", "property": "plasma frequency and Fermi velocity", "method": {"name": "r²SCAN", "program": "The DFT code and BoltzTraP2 26.3.1", "known_error": "In our tests on 28 metals, its plasma frequencies missed the measured ones by 13% in the median and were mostly too high, most of all in the magnets Fe and FeSn, at 1.7 and 2.6 times the measured."}, "notes": ["BoltzTraP2 interpolated the bands from 936 irreducible k-points. The sums over the Fermi surface are at 300 K, without spin–orbit coupling. The plasma frequency is Drude's, unscreened. All electrons are taken to have one mean free path λ, which isn't calculated. Correlations that make electrons heavier are left out."], "values": {"plasma_frequency_eV": 3.38, "rms_fermi_velocity_1e5_m_per_s": 5.31, "resistivity_times_mean_free_path_1e-16_ohm_m2": 24.0, "lowest_plasma_frequency_eV": 1.9, "highest_plasma_frequency_eV": 3.92, "resistivity_times_mean_free_path_along_best_axis_1e-16_ohm_m2": 18.2, "resistivity_times_mean_free_path_along_worst_axis_1e-16_ohm_m2": 65.7}, "structure": {"origin_choice": 2, "cell": {"a": 4.225, "c": 7.6}, "sites": [["Sr", "2c", 0.25, 0.25, 0.3407], ["Ir", "2c", 0.25, 0.25, 0.8201], ["Al", "2a", 0.75, 0.25, 0]], "relaxed_in": "r²SCAN", "starting_structure": "a calculated one from the Alexandria database"}, "ground_state": {"method": "r²SCAN", "program": "dft", "energy_above_hull_meV_per_atom": 33, "magnetic_order": "none"}, "notes_on_the_results": {"notes": ["The plasma frequency is 3.92 eV in the ab plane and 1.90 along c, with a root mean square of 3.38. On their own k-mesh, these sums have 0.35 states per eV and atom at the Fermi level.", "The resistivity times λ is 18.2 × 10⁻¹⁶ Ω m² in the ab plane and 65.7 along c, with a harmonic mean of 24.0."]}, "run_times": {"this_property": ["r²SCAN single point with band energies, 2 runs (6 atoms, 384 k-points): 13 s (bands at 65 k-points) and 15 s (bands at 147 k-points) on 4 vCPUs (AMD EPYC).", "r²SCAN single point with band energies, 5 runs (6 atoms, 384 k-points): from 6 s (bands at 369 k-points) to 10 s (bands at 936 k-points) on 16 vCPUs (AMD EPYC), summing to 39 s.", "BoltzTraP2, band interpolation and Boltzmann transport, 4 runs (6 atoms, 6 bands): from 5 s (65 irreducible k-points) to 10 s (936 irreducible k-points) on 4 vCPUs (Intel Xeon), summing to 27 s.", "Together these used 14 vCPU-minutes."]}}